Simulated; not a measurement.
{"formula": "CdSeO4", "space_group": "Pmn2_1", "property": "Seebeck coefficient against doping and temperature", "of": {"carriers": "electrons"}, "method": {"name": "Boltzmann equation at a constant relaxation time, on HSE06's bands with spin–orbit coupling, as our own script fitted them to its levels and r²SCAN's", "program": "The DFT code and BoltzTraP2 26.3.1", "known_error": "In our only tests with gaps over 1 eV in r²SCAN, on three oxides and TiCoSb, whose gaps reach 2.2 eV, it fell short of all 14 measured coefficients, typically by a third."}, "notes": ["BoltzTraP2 interpolated the bands from 333 k-points that symmetry leaves distinct, and misses further points near the edges by about 2 meV.", "Each mass is that of one parabolic band with as many electrons and the same conductivity or Seebeck coefficient.", "The values without an axis are for grains of all orientations side by side.", "While one sign of carrier conducts, the coefficient depends on how the relaxation time changes with energy, and not on its length. The second set of values has scattering in proportion to the density of states, which in doped crystals missed measurements by more, nearly always falling short, and sometimes had the wrong sign.", "The highest power factor is sought among the dopings of 10¹⁷ to 10²¹ per cm³ that give the coefficient the carriers' own sign, and leave the Fermi level within 0.5 eV of the gap.", "Doping only moves the Fermi level in the static crystal's bands, which is crude at 10²¹ per cm³. Phonon drag and polarons are left out, and whether the crystal can be so doped or so heated isn't calculated.", "The remaining notes are on the crystal's structure and ground state.", "The gap in r²SCAN is typically 20 to 30% too narrow, by our tests."], "caution": "Some of these results are doubtful; see the notes after them.", "values": {"net_doping_per_cm3": [1e+18, 1e+19, 1e+20, 1e+21], "seebeck_coefficient_microvolt_per_K": {"300 K": [-362, -175, -50, null], "600 K": [-451, -258, -95, null], "900 K": [-505, -309, -132, null]}, "seebeck_coefficient_with_scattering_by_density_of_states_microvolt_per_K": {"300 K": [-312, -136, -31, null], "600 K": [-403, -212, -63, null], "900 K": [-455, -260, -92, null]}, "seebeck_coefficient_by_axis_microvolt_per_K": {"a": {"300 K": [-362, -176, -50, null], "600 K": [-452, -258, -95, null], "900 K": [-505, -309, -132, null]}, "b": {"300 K": [-361, -175, -50, null], "600 K": [-451, -258, -95, null], "900 K": [-505, -309, -132, null]}, "c": {"300 K": [-361, -175, -50, null], "600 K": [-451, -257, -95, null], "900 K": [-504, -309, -132, null]}}, "conductivity_over_relaxation_time_1e18_per_ohm_m_s": {"300 K": [0.077, 0.77, 7.3, null], "600 K": [0.076, 0.75, 7.2, null], "900 K": [0.074, 0.73, 7.0, null]}, "conductivity_over_relaxation_time_by_axis_1e18_per_ohm_m_s": {"a": {"300 K": [0.078, 0.78, 7.4, null], "600 K": [0.076, 0.76, 7.3, null], "900 K": [0.074, 0.74, 7.1, null]}, "b": {"300 K": [0.076, 0.75, 7.1, null], "600 K": [0.074, 0.74, 7.0, null], "900 K": [0.072, 0.72, 6.9, null]}, "c": {"300 K": [0.078, 0.78, 7.3, null], "600 K": [0.076, 0.76, 7.2, null], "900 K": [0.074, 0.74, 7.1, null]}}, "fermi_level_above_the_conduction_band_bottom_eV": {"300 K": [-0.04, 0.03, 0.21, null], "600 K": [-0.14, -0.01, 0.2, null], "900 K": [-0.26, -0.07, 0.18, null]}, "conductivity_mass_in_electron_masses": {"300 K": [0.36, 0.37, 0.39, null], "600 K": [0.37, 0.38, 0.39, null], "900 K": [0.38, 0.38, 0.4, null]}, "seebeck_mass_in_electron_masses": {"300 K": [0.36, 0.36, 0.36, null], "600 K": [0.36, 0.36, 0.37, null], "900 K": [0.36, 0.36, 0.37, null]}, "highest_power_factor_over_relaxation_time_1e10_W_per_m_K2_s": {"300 K": 2.5, "600 K": 6.9, "900 K": 12}, "doping_at_that_power_factor_per_cm3": {"300 K": 2e+19, "600 K": 5e+19, "900 K": 1e+20}, "seebeck_coefficient_at_that_power_factor_microvolt_per_K": {"300 K": -130, "600 K": -134, "900 K": -135}, "gap_of_these_bands_eV": 4.21}, "structure": {"cell": {"a": 6.602, "b": 4.948, "c": 4.968}, "sites": [["Cd", "2a", 0, 0.1024, 0], ["Se", "2a", 0, 0.653, 0.4604], ["O", "2a", 0, 0.3308, 0.3901], ["O", "2a", 0, 0.6895, 0.7883], ["O", "4b", 0.1958, 0.8082, 0.3179]], "relaxed_in": "r²SCAN", "starting_structure": "a calculated one from the Materials Cloud three-dimensional crystals database, as copied in the data set Massive Atomic Diversity"}, "ground_state": {"method": "r²SCAN", "program": "dft", "energy_above_hull_meV_per_atom": 8, "magnetic_order": "none"}, "notes_on_the_results": {"notes": ["The bands are r²SCAN's, corrected by a fit to HSE06's own levels at 40 k-points. Near the edges the fit misses a point that is left out of it by about 6 meV, on average.", "The bands have a gap of 4.21 eV, against a gap of 2.97 eV in r²SCAN with spin–orbit coupling.", "Within 0.3 eV of their bottom, the conduction bands have minima at Γ (one valley).", "A null Seebeck coefficient at one doping is where the Fermi level would lie over 0.5 eV beyond the gap, which wasn't calculated.", "The remaining notes are on the crystal's structure and ground state.", "The crystal lies 8 meV per atom above another structure of this formula, one from the Materials Project in space group Cmcm."]}, "run_times": {"this_property": ["r²SCAN+SOC single point with band energies, 7 runs (12 atoms, 72 k-points): from 11 s (bands at 10 k-points) to 36 s (bands at 100 k-points) on 16 vCPUs (AMD EPYC), summing to 2.7 min.", "Gaussian-process model of a hybrid's correction to the bands, 3 runs: 2 to 3 s each on 4 vCPUs (AMD EPYC), summing to 7 s.", "HSE06+SOC single point with band energies, 2 runs (12 atoms, 24 k-points, light settings): 79 s (bands at 12 k-points) and 2.6 min (bands at 18 k-points) on 16 vCPUs (AMD EPYC).", "BoltzTraP2, band interpolation and Boltzmann transport (12 atoms, 22 bands, 333 irreducible k-points): 10 s on 4 vCPUs (AMD EPYC).", "BoltzTraP2, band interpolation and search for valleys (12 atoms, 22 bands, 333 irreducible k-points): 4 s on 4 vCPUs (AMD EPYC).", "Together these used 1.8 vCPU-hours."]}}